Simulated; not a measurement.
{"formula": "Ba2Ir4In13", "space_group": "Cmc2_1", "property": "relaxed structure and formation energy", "method": {"name": "r²SCAN", "program": "dft", "known_error": "On alloys and other crystals with few anions or none in our tests, it missed measured formation enthalpies by 0.05 eV per atom and volumes by 1.5% on average. Its competing phases and elements may have used any of our builds. Put on one zero, their energies agreed within 0.13 meV per atom in nine of ten, but about one magnetic run in fifty ended in another state."}, "notes": ["A learned potential took the relaxation's first steps, and DFT finished it. No distortion of lower symmetry was looked for, except any that an order of spins or orbitals brings, so the crystal may be unstable against one.", "The values with spin–orbit coupling rest on a further run, with no atom moved. All the others leave it out.", "The hull is built from a list of measured and predicted phases of these elements, in the same method. Most of those were relaxed by a learned potential and then loosely by DFT, which in a few left the potential's cell as it was.", "In our tests the cohesive energies of 22 transition metals missed by 0.4 eV per atom on average, and a compound carries its elements' errors in proportion.", "The states at the Fermi level are averaged over about 0.1 eV.", "A label such as Ba1 counts that element's sites, in the structure's order.", "The formation energy is relative to bcc Ba, fcc Ir and tetragonal In.", "Our list of phases has no other structure of this formula, so none was compared."], "structure": {"cell": {"a": 4.516, "b": 29.176, "c": 13.753}, "sites": [["Ba", "4a", 0, 0.0399, 0], ["Ba", "4a", 0, 0.2475, 0.3231], ["Ir", "4a", 0, 0.0818, 0.6923], ["Ir", "4a", 0, 0.0883, 0.3126], ["Ir", "4a", 0, 0.1849, 0.6289], ["Ir", "4a", 0, 0.1907, 1.0006], ["In", "4a", 0, 0.0027, 0.2536], ["In", "4a", 0, 0.1145, 0.5001], ["In", "4a", 0, 0.1464, 0.1644], ["In", "4a", 0, 0.1561, 0.8211], ["In", "4a", 0, 0.2749, 0.6046], ["In", "4a", 0, 0.2844, 0.0183], ["In", "4a", 0, 0.3494, 0.836], ["In", "4a", 0, 0.3598, 0.1665], ["In", "4a", 0, 0.3624, 0.4857], ["In", "4a", 0, 0.4286, 0.6797], ["In", "4a", 0, 0.4316, 0.3223], ["In", "4a", 0, 0.4549, 0.8969], ["In", "4a", 0, 0.4627, 0.1079]], "relaxed_in": "r²SCAN", "before_relaxation": {"source": "a measured one from the Crystallography Open Database", "space_group": "Cmc2_1", "cell": {"a": 4.486, "b": 29.052, "c": 13.687}, "sites": [["Ba", "4a", 0, 0.0401, 0], ["Ba", "4a", 0, 0.2483, 0.3223], ["Ir", "4a", 0, 0.0819, 0.6915], ["Ir", "4a", 0, 0.0884, 0.3109], ["Ir", "4a", 0, 0.1847, 0.6296], ["Ir", "4a", 0, 0.1912, 0.9997], ["In", "4a", 0, 0.0028, 0.2535], ["In", "4a", 0, 0.1148, 0.4993], ["In", "4a", 0, 0.147, 0.1648], ["In", "4a", 0, 0.1556, 0.8226], ["In", "4a", 0, 0.2747, 0.6055], ["In", "4a", 0, 0.2849, 0.0174], ["In", "4a", 0, 0.3493, 0.8369], ["In", "4a", 0, 0.3603, 0.1659], ["In", "4a", 0, 0.3629, 0.4866], ["In", "4a", 0, 0.4285, 0.6796], ["In", "4a", 0, 0.432, 0.3228], ["In", "4a", 0, 0.455, 0.897], ["In", "4a", 0, 0.4631, 0.1073]]}}, "values": {"formation_energy_eV_per_atom": -0.427, "energy_above_hull_meV_per_atom": 0, "cohesive_energy_eV_per_atom": 3.78, "band_gap_eV": 0.0, "states_at_fermi_level_per_eV_per_atom": 0.29, "unenhanced_sommerfeld_coefficient_mJ_per_K2_per_mol_of_atoms": 0.68, "density_g_per_cm3": 9.3, "volume_Å3_per_atom": 23.84, "magnetic_order": "none", "formation_energy_with_spin_orbit_eV_per_atom": -0.422, "band_gap_with_spin_orbit_eV": 0.0, "states_at_fermi_level_with_spin_orbit_per_eV_per_atom": 0.29, "dimensions_of_bonding": 3, "is_polar": true, "nearest_neighbours_Å": {"Ir–In": 2.6, "Ba–In": 3.43}, "neighbours": {"Ba1": "13 In at 3.43 to 3.84 Å", "Ba2": "12 In at 3.61 to 4.03 Å and 4 Ir (2 at 3.78 and 2 at 4.02 Å)", "Ir1 and Ir2": "9 In at 2.60 to 2.95 Å", "Ir3": "7 In at 2.65 to 2.87 Å, 1 Ir at 3.13 Å and 2 Ba at 4.02 Å", "Ir4": "7 In at 2.60 to 2.85 Å and 2 Ba at 3.78 Å", "In1 and In3": "2 Ir at 2.60 to 2.65 Å (170 to 179° apart), 8 In at 3.15 to 3.35 Å and 2 Ba at 3.61 to 3.84 Å", "In2": "3 Ir (1 at 2.69, 1 at 2.71 and 1 at 2.81 Å) and 8 In at 3.30 to 3.52 Å", "In4": "3 Ir (1 at 2.67, 1 at 2.77 and 1 at 2.80 Å), 6 In (2 at 3.14, 2 at 3.24 and 2 at 3.41 Å) and 2 Ba at 3.61 Å", "In5": "3 Ir (1 at 2.65 and 2 at 2.85 Å), 5 In (1 at 3.03, 2 at 3.08 and 2 at 3.32 Å) and 3 Ba (2 at 3.82 and 1 at 3.95 Å) [1 more In at 3.85 Å]", "In6": "3 Ir (1 at 2.74 and 2 at 2.87 Å), 4 In (1 at 3.00, 2 at 3.08 and 1 at 3.14 Å) and 2 Ba at 3.63 Å", "In7": "2 Ir at 2.92 Å, 7 In at 3.14 to 3.36 Å and 2 Ba at 3.62 Å", "In8": "4 Ir (2 at 2.66 and 2 at 2.85 Å), 7 In at 3.00 to 3.30 Å and 1 Ba at 3.92 Å", "In9": "2 Ir at 2.75 Å, 7 In at 3.02 to 3.35 Å and 3 Ba (2 at 3.64 and 1 at 4.03 Å)", "In10, In11, In12 and In13": "2 Ir at 2.83 to 2.95 Å, 8 In at 2.91 to 3.52 Å and 2 Ba at 3.43 to 3.64 Å"}, "lowest_mixture_of_other_formulas": [{"formula": "BaIr2In8", "space_group": "Pbam", "share_of_atoms": 0.579, "formation_energy_eV_per_atom": -0.401, "structure_is_by_analogy": true}, {"formula": "BaIr2In5", "space_group": "Immm", "share_of_atoms": 0.421, "formation_energy_eV_per_atom": -0.428, "structure_is_from": "Alexandria"}], "energy_above_that_mixture_meV_per_atom": -14}, "measured": ["Measured at an unlisted temperature: a = 4.486 Å, b = 29.052 Å and c = 13.687 Å (Palasyuk and Corbett, Inorganic Chemistry, 2008; COD 4305633). The relaxed volume is 1.6% larger. In the measured cell, the relaxed fractional coordinates put every atom within 0.03 Å of its measured place.", "Measured: volume 23.47 Å³/atom (293 K, diffraction)."], "notes_on_the_results": {"notes": ["The relaxed crystal is itself among the listed phases, one from the Materials Project, and the Materials Project or the COD lists a sample in its space group.", "No lower state came from starting with parallel or opposed spins."]}, "run_times": {"relaxation_and_ground_state": ["The learned potential PET-MAD, first guess at the structure, which DFT may not use (38 atoms): 34 s on 4 vCPUs (AMD EPYC).", "r²SCAN single point, 16 runs: from 28 s (38 atoms, 40 k-points, light settings) to 2.1 min (76 atoms, 30 k-points, spin-polarised, light settings) on 16 vCPUs (AMD EPYC), summing to 16 min.", "r²SCAN relaxation (38 atoms, 60 k-points, 5 steps): 88 s on 16 vCPUs (AMD EPYC).", "r²SCAN single point with band energies (38 atoms, 81 k-points, bands at 86 k-points): 2.6 min on 16 vCPUs (AMD EPYC).", "r²SCAN single point with density of states (38 atoms, 60 k-points, 480-point k-mesh for the density of states): 2.4 min on 16 vCPUs (AMD EPYC).", "r²SCAN+SOC single point with density of states (38 atoms, 60 k-points, 480-point k-mesh for the density of states): 11 min on 16 vCPUs (AMD EPYC).", "Together these used 9.0 vCPU-hours."]}}